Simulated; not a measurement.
{"formula": "CuGeO3", "space_group": "R-3", "property": "barrier to an ion's migration", "of": {"ion": "Cu", "charge": 2, "mechanism": "vacancy", "path": "the easiest that leads in all three directions"}, "method": {"name": "r²SCAN in a supercell, on paths from nudged elastic bands in the learned potential PET-OMat", "program": "The DFT code, with UPET 0.3.1 and ASE 3.30 for the paths", "known_error": ""}, "notes": ["The barrier is the least energy, above the lowest form of one isolated vacancy, at which the hops that were found join into one network in three directions. The energy to make the vacancy, its binding to other defects, and zero-point motion are left out.", "The supercell has 60 atoms and repeats every 10.1 Å, with the crystal's lattice held. The vacancy is made by removing Cu²⁺, against a uniform background charge, so no polaron goes with it.", "The potential's own figures come from structures that the learned potential PET-OMat relaxed and DFT didn't. The potential was trained on PBE, and has no notion of charge.", "Within one search, any second potential only recalculates the energies, with no atom moved, and its figures aren't given here.", "The search follows a limited number of forms and hops, and can miss a lower path.", "Fixed settings of the search for hops, unless a run says otherwise: BFGS relaxes the defect's forms to 0.015 eV/Å or for 150 steps, whichever comes first. Each hop is first relaxed halfway along, in up to 5 of the roomiest ways past the atoms in between. Only hops that may bear on a barrier, and a few more, get a band, by one of those ways. Another way gets one only if its middle lies below that band's top, so a lower way can be missed. A band starts with 5 to 9 images between its ends, and has springs of 1 eV/Å² and the improved tangent. FIRE moves it to 0.3 eV/Å or for 25 steps, and then, with its top image climbing and looser limits for the others, to 0.04 eV/Å or for 80 steps. A band that passes a resting place is split there. A top image that hasn't settled is then moved on its own, by BFGS. A hop is given up if its ends relax to other places, if over 0.12 eV/Å is left on its top image, or if an atom jumps over 2.2 Å between images. In a larger cell BFGS relaxes each form and saddle to 0.01 eV/Å or for 110 steps, with a saddle kept from moving along its unstable mode, or along its band if none is found. It counts as lost there if its fastest atom's distance to one of its 4 nearest neighbours changes by over 0.3 Å. Any band still running 120 minutes into the search is stopped, and so is any relaxation at 180 minutes.", "Fixed settings of the denser bands in PET-OMat: up to 12 hops that still have no saddle, and may decide the easiest path or the barrier that was asked for, get such bands from two starts, and keep the lower. Those have 7 to 35 images between their ends, whatever number the run has set, and springs of 5 eV/Å². FIRE moves them whole for up to 250 steps, and only then do their top images climb, by BFGS. They are given up 220 minutes into the search, and in this potential the search's other two limits on time are 180 minutes longer than usual.", "Fixed settings of DFT's correction of a hop: it takes up to 10 quasi-Newton steps, which start from the potential's force constants and move no atom over 0.2 Å. They end once the next is predicted to change the energy by under 0.02 eV, or 0.06 after the last that is allowed, and that change is added. A saddle whose first forces reach 0.15 eV/Å (rms) is also tested by a step off it, if any step is left.", "The remaining notes are on the crystal's structure and ground state.", "r²SCAN can choose the wrong magnetic order, or give one to a crystal that really has none."], "caution": "Some of these results are doubtful; see the notes after them.", "structure": {"cell": {"a": 14.896, "c": 7.981}, "sites": [["Cu", "18f", 0.0098, 0.4101, 0.4479], ["Ge", "18f", 0.0412, 0.8207, 0.5356], ["O", "18f", 0.0104, 0.7073, 0.4226], ["O", "18f", 0.0469, 0.5474, 0.3734], ["O", "18f", 0.0732, 0.1826, 0.4002]], "relaxed_in": "r²SCAN", "starting_structure": "a calculated one from the Materials Cloud three-dimensional crystals database, as copied in the data set Massive Atomic Diversity"}, "values": {"barrier_in_all_three_directions_eV": 1.94, "hops_calculated_in_DFT": [{"between": "two Cu sites", "length_Å": 2.95, "saddle_above_the_lowest_form_eV": 1.33}, {"between": "two Cu sites", "length_Å": 3.25, "saddle_above_the_lowest_form_eV": 1.94}], "neighbours_of_the_moving_ion": {"at_the_limiting_saddle": "2 O at 1.80 to 1.93 Å", "nearest_other_atom_there": "O at 2.63 Å", "nearest_O_there_had_they_not_moved": "1.40 to 2.17 Å", "nearest_O_when_it_is_on_its_lattice_site": "4 at 1.92 Å"}, "by_the_learned_potential_alone": {"barrier_in_all_three_directions_without_size_correction_eV": null, "energies_along_the_limiting_hop_without_size_correction_eV": [0.02, 0.08, 0.19, 0.72, 1.34, 1.7, 0.82, 0.1, 0.01], "limiting_hop_bows_by_Å": 0.5}}, "ground_state": {"method": "r²SCAN", "program": "dft", "energy_above_hull_meV_per_atom": 53, "magnetic_order": "antiferromagnetic"}, "notes_on_the_results": {"notes": ["The barrier isn't corrected for the strain between the defect and its periodic copies, which is often worth 0.1 eV. The potential's correction, from a cell of 240 atoms (16.0 Å), wasn't applied, since its energies shift there against each other by up to 0.34 eV, which is more than strain would explain, so the cell's size may matter more than usual. With the larger cell's energies, the potential's own barrier would go from 1.70 to 1.36 eV. No elastic band was run there, and its forms and saddles were only relaxed again, so one of them may have turned into another. By a sum over point charges, the charge's interaction with its copies makes the barrier too high by about 0.6 eV divided by the static permittivity, which wasn't calculated.", "The supercell's net moment is 1.0 μB with the vacancy at rest, and 1.0 at the saddle, where the moving Cu has 0.6. Each was started from one pattern of spins, and other states of the spins or orbitals, which weren't searched, could shift the barrier. Hops that differ only in the spins of their two sites count as one, so another of them may be lower.", "On the potential's vacancy and saddle, r²SCAN found forces of 0.56 eV/Å (rms). Relaxing them in r²SCAN moved atoms by up to 0.25 Å. That took 2 steps for the vacancy and 2 steps for the saddle.", "The easiest path takes 1.94 eV, by a calculation that rests partly on structures which only the potential relaxed.", "The potential's own barrier has no value, since the top of a hop that may decide the barrier changes from 1.70 to 1.36 eV between supercells of 60 and 240 atoms. Taken as they stand, its energies give 1.70 eV in this supercell. PET-OMat takes no spins as input, and learned mostly from parallel ones.", "The remaining notes are on the crystal's structure and ground state.", "Another structure of this formula, a measured one (COD 1539510) in space group Pmma, lies 17 meV per atom below the crystal.", "Without a U, the gap in r²SCAN of a compound with moments on an open d shell can be several times too narrow."]}, "run_times": {"this_property": ["The learned potential PET-OMat, relaxations and nudged elastic bands for a vacancy's hops, then single points of the smaller cell in MACE-MPA-0 (59 atoms, at least 2 paths, minima and saddles relaxed again with 239 atoms): 3.5 min on 16 vCPUs (AMD EPYC).", "The learned potential PET-OMat, finite-difference Hessian to precondition DFT's steps, 3 runs (59 atoms): 35 to 38 s each on 4 vCPUs (AMD EPYC), summing to 1.8 min.", "r²SCAN single point, 13 runs (59 atoms, 1 k-point, spin-polarised, charged cell): 66 s to 2.0 min each on 4 vCPUs (Intel Xeon), summing to 20 min.", "Together these used 2.4 vCPU-hours."]}}